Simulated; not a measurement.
{"material": "A free film of tetragonal (P4₂/nmc) ZrO2 with (112) faces, 8 layers of cations thick, at its crystal's own lattice, with 3 × (O replaced by NH) on each face of the cell", "series": ["A free film of tetragonal (P4₂/nmc) ZrO2 with (112) faces, 8 layers of cations thick, at its crystal's own lattice, with both faces ended alike. What changes is the ending.", "A free film of a compound in the phase tetragonal (P4₂/nmc) with (112) faces, 8 layers of cations thick, at its crystal's own lattice, with 3 × (O replaced by NH) on each face of the cell. What changes is the compound.", "A free film of ZrO2 with faces that come from the fluorite cube's {110}, 8 layers of cations thick, at its crystal's own lattice, with 3 × (O replaced by NH) on each face of the cell. What changes is the phase and its face.", "A free film of tetragonal (P4₂/nmc) ZrO2 with (112) faces, 8 layers of cations thick, at its crystal's own lattice, with n × (O replaced by NH) on each face of the cell. What changes is the number n."], "method": "Plane-wave PAW DFT in VASP 6.6.1, with static nuclei and a 600 eV cutoff, on a neutral periodic film of Zr16O26N6H6 with 14 Å of vacuum and a dipole correction. It was cut from the crystal's r²SCAN+rVV10 structure (indexed on a cell of 3.595, 3.595 and 5.204 Å at 90.0°, 90.0° and 90.0°), with a face of 5.084 × 7.275 Å at 90.0°. Energies are on a 2×1 k-mesh that is shifted off Γ. Levels are on a 2×2 one with Γ, which can miss a band's edge, and so are HSE06's energies, as differences from r²SCAN+rVV10's. One-shot HSE06 is HSE06's energy and levels on r²SCAN+rVV10's orbitals, without self-consistency. There is no vibrational energy, substrate or electrode. The learned potential PET-MAD, with an electrostatic term of ours, relaxed 629 arrangements of a face on 1 cut of the crystal, with the inside held, and then 48 whole films. It also relaxed 2 starts made from the forms that like films take at another thickness or strain, in a smaller cell or in a like compound. With steps from PET-MAD, r²SCAN+rVV10 relaxed 6 structures, and this is the lowest that keeps the phase. The others ended +0.00, -0.01, +0.03, +0.05 and +0.06 eV from it. No larger cell was searched, and no other phase unless this film or a like one fell into it. Every atom was free, with no symmetry. The other functionals' values are single points on that structure and on its crystal's. By our own marks, a film keeps its phase if at most a twentieth of its middle layers' bonds break, as few are new, and as vectors they lie within 0.3 Å of the crystal's on average, and keep 40% of the differences between their lengths. A bond that moves by over 1.2 Å counts as broken.", "known_errors": ["We have no measured energy for this sort of ending.", "The crystals' ionisation energies in HSE06, one-shot or self-consistent, against 9 from photoemission on oxides and GaN: 7% off on average (our mark is 10%), and 3 are too large in size; the changes between them are 71% off (mark 50%), and 24 of 27 go the right way. This missed our marks.", "A search with twice the effort, from another seed, found a lower form, by over 0.02 J/m², in 3 of 34 films with an ending or moved ions that keep their phase. The largest gain was 0.09 J/m², or 8% of their mean surface energy.", "The records give the forms so found, but a film with no such start may have missed as much.", "With hydrogen on the faces, the levels depend on which of several nearly tied arrangements is lowest. In 33 of our first 94 watered films with several forms, those within 0.1 eV of each other differed by over 0.5 eV in the vacuum's step, and by up to 1.9 eV, or 30% of an ionisation energy.", "In PBEsol, Quantum ESPRESSO's energies for each area differ from VASP's by 1.1% on average, in 82 of our bare films.", "On average over the 319 of our bare ZrO2 films that had both, one-shot HSE06 differs from self-consistent HSE06 by 0.2% in the energy for each area, +0.05 eV (+0.6%) in the ionisation energy and +0.12 eV (+2.4%) in the gap."], "doubts": ["Some of these results are doubtful; see the notes after them."], "thickness_at_the_crystal's_density_nm": 1.45, "r²SCAN+rVV10_phase": "Of the 96 bonds that its middle has as cut, it has broken 2, and it has made 0 new. As vectors they lie 0.20 Å from the crystal's, and have 91% of the differences between their lengths. The coordination there is 6.7. So it keeps its phase.", "energies": {"about": "The film's energy over that of its crystal and the gases, for the area of its two faces, so it's their mean. The cell takes up 6 NH3 and gives off 6 H2O, as free molecules at 0 K.", "surface_energy_J_per_m2": {"r²SCAN+rVV10": 3.07, "r²SCAN": 2.867, "PBEsol": 2.621, "LDA": 2.879, "one-shot HSE06": 2.645, "HSE06": 2.648, "spread_as_percent_of_the_main_value": 15}, "the_compound's_usual_phase": "monoclinic (P2₁/c)", "the_film's_energy_over_that_phase's_crystal_and_the_gases_meV_per_cation": {"r²SCAN+rVV10": 946.6, "r²SCAN": 906.9, "PBEsol": 835.0, "LDA": 885.3, "one-shot HSE06": 859.9, "HSE06": 859.5}, "its_own_crystal's_part_of_that_meV_per_cation": {"r²SCAN+rVV10": 60.9, "r²SCAN": 79.8, "PBEsol": 78.7, "LDA": 54.7, "one-shot HSE06": 96.6, "HSE06": 95.3}, "coverage": "8.11 × (O replaced by NH) per nm²", "energy_of_the_change_from_the_bare_film_eV": {"for": "each (O replaced by NH)", "r²SCAN+rVV10": 0.893, "r²SCAN": 0.932, "PBEsol": 0.813, "LDA": 0.802, "one-shot HSE06": 0.856, "HSE06": 0.857, "methods_agree_on_the_sign": "yes"}}, "r²SCAN+rVV10_stress": {"about": "The film's stress beyond its crystal's, as the mean of its two faces. It's positive where a face would shrink, and x is along the cell's first axis.", "surface_stress_N_per_m": {"xx": -3.25, "yy": 7.26, "xy": -0.03}}, "levels_eV": {"the_top's_vacuum_over_the_bottom's": {"r²SCAN+rVV10": 0.0, "r²SCAN": 0.0, "PBEsol": 0.0, "LDA": 0.0, "HSE06": 0.0}, "about_the_edges": "Against the vacuum beside each face. The film's own edges are its last filled and first empty levels, wherever in the film they lie. The crystal's edges are those of the bulk, placed by the mean potential at the middle layers' cations, so they leave out surface states and confinement.", "the_film's_own_edges": {"r²SCAN+rVV10": {"top": {"ionisation_energy": 4.69, "electron_affinity": 1.05}, "bottom": {"ionisation_energy": 4.69, "electron_affinity": 1.05}, "gap": 3.65}, "one-shot HSE06": {"top": {"ionisation_energy": 5.29, "electron_affinity": 0.79}, "bottom": {"ionisation_energy": 5.29, "electron_affinity": 0.79}, "gap": 4.5}, "HSE06": {"top": {"ionisation_energy": 5.2, "electron_affinity": 0.88}, "bottom": {"ionisation_energy": 5.2, "electron_affinity": 0.88}, "gap": 4.32}}, "the_crystal's_edges": {"r²SCAN+rVV10": {"top": {"ionisation_energy": 5.57, "electron_affinity": 0.99}, "bottom": {"ionisation_energy": 5.57, "electron_affinity": 0.99}, "gap": 4.58}, "one-shot HSE06": {"top": {"ionisation_energy": 6.3, "electron_affinity": 0.5}, "bottom": {"ionisation_energy": 6.3, "electron_affinity": 0.5}, "gap": 5.8}, "HSE06": {"top": {"ionisation_energy": 6.18, "electron_affinity": 0.48}, "bottom": {"ionisation_energy": 6.18, "electron_affinity": 0.48}, "gap": 5.7}}, "change_in_the_crystal's_ionisation_energy_from_the_bare_film_as_the_faces'_mean": {"r²SCAN+rVV10": -1.52, "one-shot HSE06": -1.52, "HSE06": -1.61, "methods_agree_on_the_sign": "yes"}}, "r²SCAN+rVV10_structure": {"about": "Coordinations are Hoppe's effective ones, with their weighted bond lengths. An anion's charge is Bader's, with its hydrogens'. A face's anions are those down to 1.2 Å under its outer layer of cations.", "space_group_within_0.05_A": "P2_1", "its_cut_leaves_two_like_faces": true, "the_crystal": {"coordination": 6.7, "bond_A": 2.156, "bader_charge_e": 2.69, "anions": ["8 O on 4 cations at 2.23 Å, -1.34 e"]}, "layers_of_cations_from_the_top": {"coordination": [5.4, 6.2, 6.8, 6.5, 6.5, 6.8, 6.2, 5.4], "bond_A": [2.147, 2.148, 2.176, 2.15, 2.15, 2.176, 2.148, 2.147], "bader_charge_e": [2.54, 2.61, 2.67, 2.68, 2.69, 2.67, 2.61, 2.54]}, "spacings_between_them_A": [1.557, 1.904, 1.83, 1.804, 1.83, 1.904, 1.557], "their_changes_from_the_crystal's_percent": [-14.4, 4.7, 0.7, -0.8, 0.7, 4.7, -14.3], "each_face's_anions_and_any_foreign_ones_inside": {"top": ["1 NH on 3 cations at 2.28 Å, -1.22 e", "1 NH2 on 2 cations at 2.40 Å, -0.68 e", "2 O on 3 cations at 2.14 Å, -1.34 e"], "bottom": ["1 NH on 3 cations at 2.28 Å, -1.22 e", "1 NH2 on 2 cations at 2.40 Å, -0.68 e", "2 O on 3 cations at 2.14 Å, -1.34 e"], "inside": ["2 N on 4 cations at 2.17 Å, -1.68 e"]}, "cell_A": [[5.084, 0.0, 0.0], [0.0, 7.275, 0.0], [0.0, 0.0, 30.7]], "fractional_positions": {"H": "0.9417 0.0852 0.7718; 0.6711 0.0791 0.7433; 0.4585 0.5923 0.7421; 0.9576 0.7924 0.2580; 0.1706 0.3055 0.2566; 0.4414 0.2996 0.2282", "N": "0.8713 0.0819 0.7406; 0.3074 0.5916 0.7203; 0.7886 0.2993 0.6520; 0.2878 0.0855 0.3480; 0.8067 0.7930 0.2797; 0.3709 0.3027 0.2594", "O": "0.8306 0.5790 0.7073; 0.3092 0.0744 0.7016; 0.7727 0.8659 0.6587; 0.2889 0.3648 0.6477; 0.2692 0.7916 0.6437; 0.7313 0.6061 0.5970; 0.2354 0.0901 0.5952; 0.7423 0.0482 0.5839; 0.2107 0.5604 0.5762; 0.7565 0.3449 0.5372; 0.2613 0.8506 0.5338; 0.7660 0.7933 0.5248; 0.2636 0.2920 0.5238; 0.7633 0.0925 0.4763; 0.2663 0.5911 0.4752; 0.7617 0.5342 0.4661; 0.2559 0.0397 0.4628; 0.7099 0.8244 0.4239; 0.2418 0.3364 0.4162; 0.7344 0.2948 0.4048; 0.2302 0.7785 0.4031; 0.7687 0.5933 0.3563; 0.7881 0.0202 0.3524; 0.2720 0.5191 0.3413; 0.8086 0.3107 0.2984; 0.3296 0.8060 0.2927", "Zr": "0.0719 0.8299 0.7021; 0.0551 0.3346 0.7014; 0.5638 0.5772 0.6584; 0.5131 0.0852 0.6437; 0.0015 0.3274 0.5911; 0.0120 0.8197 0.5870; 0.5067 0.5709 0.5307; 0.5124 0.0701 0.5281; 0.0124 0.3141 0.4720; 0.0064 0.8134 0.4693; 0.5115 0.5652 0.4131; 0.5008 0.0575 0.4089; 0.0125 0.3000 0.3564; 0.0629 0.8079 0.3416; 0.5543 0.0502 0.2986; 0.5710 0.5550 0.2979"}}, "notes_on_the_results": {"doubts": ["The bare film that its change counts from is only metastable, 0.11 J/m² over one that has left the phase, in r²SCAN+rVV10."]}, "run_times": ["a crystal's r²SCAN+rVV10 relaxation in VASP, with steps from PET-MAD, 10 runs (12 to 24 atoms): 274 to 1,537 s each on 16 vCPUs (AMD EPYC, Intel Xeon).", "a search of the faces with the learned potential PET-MAD, 5 runs (48 to 54 atoms): 236 to 364 s each on 16 vCPUs (AMD EPYC, Intel Xeon).", "a film's r²SCAN+rVV10 relaxation in VASP, with steps from PET-MAD, 10 runs (48 to 54 atoms): 267 to 815 s each on 16 vCPUs (AMD EPYC, Intel Xeon).", "relaxations with the learned potential PET-MAD, 4 runs (48 to 54 atoms): 43 to 134 s each on 8 vCPUs (AMD EPYC, Intel Xeon).", "a film's single points in VASP, in r²SCAN+rVV10, r²SCAN, PBEsol and the LDA, with Bader's charges by critic2, 2 runs (48 to 54 atoms): 713 to 1,120 s each on 16 vCPUs (AMD EPYC).", "a film's one-shot HSE06 single point in VASP, after one in r²SCAN+rVV10, 2 runs (48 to 54 atoms): 776 to 874 s each on 16 vCPUs (AMD EPYC).", "a film's HSE06 single point in VASP, after one in r²SCAN+rVV10, 2 runs (48 to 54 atoms): 4,125 to 8,011 s each on 32 vCPUs (AMD EPYC, Intel Xeon).", "a crystal's single points in VASP, in r²SCAN+rVV10, r²SCAN, PBEsol and the LDA, with Bader's charges by critic2 (12 atoms): 152 s on 8 vCPUs (Intel Xeon).", "a crystal's one-shot HSE06 single point in VASP, after one in r²SCAN+rVV10, 3 runs (12 atoms): 183 to 213 s each on 8 vCPUs (AMD EPYC).", "a crystal's HSE06 single point in VASP, after one in r²SCAN+rVV10, 3 runs (12 atoms): 835 to 1,148 s each on 32 vCPUs (AMD EPYC).", "a crystal's single points in VASP, in r²SCAN+rVV10, r²SCAN, PBEsol and the LDA, with Bader's charges by critic2, 2 runs (12 atoms): 155 to 179 s each on 16 vCPUs (AMD EPYC).", "a crystal's r²SCAN+rVV10 relaxation in VASP, with steps from PET-MAD, 2 runs (12 atoms): 330 to 446 s each on 8 vCPUs (Intel Xeon).", "a molecule's r²SCAN+rVV10 relaxation in VASP, and its single points in the other functionals, 2 runs (3 to 4 atoms): 344 to 457 s each on 16 vCPUs (AMD EPYC, Intel Xeon)."]}